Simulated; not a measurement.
{"material": "amorphous Al₃₆Si₃₄Y₃₀ oxynitride with 11% N", "family": "silicate glasses and oxynitrides", "design": {"base": "Al", "second": "Y", "second_percent": 30, "third": "Si", "third_percent": 34, "fourth": null, "fourth_percent": 0, "nitrogen": 11}, "nominal_atomic_percent": {"Al": 13.94, "N": 6.74, "O": 54.54, "Si": 13.16, "Y": 11.61}, "method": "One cell of this glass, which learned potentials quenched from the melt and DFT then relaxed. One cell's values scatter about the glass's. Springs kept the hot anions from pairing. So fast a quench leaves more disorder than a real glass has, and the composition may really crystallise or unmix. VASP then calculated the cells in r²SCAN+rVV10 at one k-point, without spin. A cell counts as relaxed if no force is over 0.15 eV/Å. A learned potential proposes how the ions follow a strain or a field, and directions in which it slides are pinned. That can leave one cell's modulus a fifth too high. The moduli are Voigt's averages, an upper bound. Neighbours are counted within 1.32 times the cation's usual distance to its three nearest anions, and their means are over the cations. The mean bond length averages each kind of bond's median. The formation energy is from the elements' crystals and molecules, whose runs had their own cutoff and k-meshes, with no correction. The electrons' responses are plain r²SCAN's. The spectrum is of independent electrons on a finer mesh, with the empty bands raised by HSE06's shift. Tauc's line is fitted where α is 30,000 to 200,000 per cm, and no gap is given where it ends well below the cells' lowest transitions. The index is at 633 nm, from ε∞ in a finite field, with that spectrum's dispersion.", "check_against_measurements": {"summary": "Against measurements on dense films and bulk glasses of oxides and oxynitrides, this method's mean error, and its root-mean-square error in a change, were: density 1% low and 5% (45 cases); Young's modulus 18% low and 21% (29 cases); index 1% high and 3% (34 cases); dielectric constant κ 3% low and 37% (76 cases); Tauc gap 13% low and 23% (31 cases, and 1 with no value). Over amorphous materials of all sorts, they were 1% high and 2% for 50 bond lengths, and 1% high and 13% for 53 coordination numbers. No formation energy or thermal conductivity was compared.", "properties": {"density": {"bar": "met", "least_change_taken_as_resolved": "12%"}, "Young's modulus": {"bar": "missed, with an error in a change of 21% (23% among films), against a bar of 11% and 64% for predicting no change", "least_change_taken_as_resolved": "26%"}, "refractive index": {"bar": "missed, with an error in a change of 4.1% among films, against a bar of 3.5% and 19% for predicting no change", "least_change_taken_as_resolved": "7%"}, "dielectric constant κ": {"bar": "missed, with an error in a change of 37% (45% among films), against a bar of 15% and 90% for predicting no change", "least_change_taken_as_resolved": "57%"}, "Tauc gap": {"bar": "missed, with an error in a change of 23%, against a bar of 9% and 39% for predicting no change", "least_change_taken_as_resolved": "26%"}, "mean bond length": {"bar": "missed, with an error in a change of 2.7% among films, against a bar of 2% and 22% for predicting no change", "least_change_taken_as_resolved": "4%"}, "mean coordination number": {"bar": "missed, with an error in a change of 13% (15% among films), against a bar of 10% and 69% for predicting no change", "least_change_taken_as_resolved": "17%"}}}, "atoms_in_the_cell": {"Al": 14, "N": 7, "O": 53, "Si": 13, "Y": 11}, "density_g_per_cm3": 3.664, "youngs_modulus_gpa": 119.522, "mean_coordination": 5.0, "mean_bond_length_angstrom": 1.974, "formation_energy_ev_per_atom": -3.066, "static_dielectric_constant": 11.861, "refractive_index": 1.781, "tauc_gap_ev": 5.268, "bulk_modulus_gpa": 106.347, "shear_modulus_gpa": 45.526, "electronic_dielectric_constant": 3.106, "hse06_gap_between_levels_at_gamma_ev": 4.742, "failures": [], "structure_from_the_learned_potential": {"cubic_cell_side_angstrom": 10.666, "positions_angstrom": {"Al": [[8.176, 10.03, 5.631], [3.303, 9.768, 1.982], [3.92, 7.055, 3.472], [4.782, 4.601, 2.34], [2.822, 0.037, 7.402], [8.5, 4.963, 9.282], [5.845, 9.547, 7.868], [0.153, 4.058, 4.354], [1.869, 2.145, 0.045], [8.182, 9.513, 2.285], [2.521, 5.345, 6.735], [4.048, 7.852, 6.421], [7.252, 7.855, 10.286], [4.584, 2.665, 6.365]], "N": [[5.67, 1.942, 5.12], [10.664, 2.527, 0.129], [4.659, 8.57, 2.64], [4.798, 6.909, 5.106], [2.546, 3.807, 0.171], [2.591, 0.745, 1.018], [0.888, 0.17, 6.82]], "O": [[5.446, 7.292, 0.243], [10.577, 7.153, 8.045], [6.255, 3.663, 2.95], [0.518, 2.665, 5.54], [7.737, 0.071, 1.042], [3.298, 10.574, 3.682], [9.056, 8.964, 6.696], [3.407, 5.763, 2.315], [3.882, 3.204, 3.288], [5.247, 4.072, 0.718], [5.192, 7.89, 7.813], [10.557, 0.64, 1.909], [6.436, 4.862, 5.44], [5.887, 6.216, 2.854], [6.557, 9.996, 6.357], [6.556, 9.402, 9.471], [2.836, 6.948, 7.265], [7.287, 8.133, 1.526], [10.141, 5.316, 9.881], [0.735, 9.738, 10.602], [3.528, 9.514, 6.153], [2.44, 9.477, 8.718], [9.037, 0.697, 9.399], [4.758, 0.277, 8.201], [0.411, 5.632, 3.163], [8.703, 2.575, 2.188], [0.593, 0.531, 4.219], [5.972, 2.704, 7.621], [3.876, 4.264, 6.662], [1.474, 5.184, 5.279], [0.115, 7.573, 5.054], [0.514, 3.113, 2.767], [1.33, 4.865, 7.985], [2.363, 7.414, 4.138], [7.422, 6.317, 9.496], [9.907, 2.726, 8.086], [9.038, 1.003, 5.721], [5.57, 1.179, 2.588], [1.6, 9.207, 2.38], [7.656, 9.919, 3.91], [1.656, 6.592, 10.065], [3.177, 1.679, 6.725], [7.557, 7.175, 4.863], [6.639, 1.159, 9.792], [4.387, 2.523, 9.555], [2.002, 1.118, 9.237], [4.34, 5.254, 9.229], [8.204, 3.331, 9.992], [3.371, 9.203, 0.257], [9.765, 8.876, 2.039], [9.343, 4.581, 5.102], [8.727, 8.974, 9.987], [8.053, 4.893, 7.546]], "Si": [[10.163, 2.207, 1.738], [6.281, 6.267, 4.619], [4.089, 3.994, 10.233], [0.03, 1.06, 5.636], [5.363, 2.46, 3.587], [0.609, 6.018, 8.946], [7.808, 10.436, 10.092], [5.754, 7.63, 1.791], [2.305, 10.318, 10.238], [9.466, 2.321, 9.575], [1.06, 6.503, 4.347], [5.48, 1.641, 8.785], [0.318, 9.767, 1.555]], "Y": [[3.607, 7.499, 9.538], [7.926, 3.214, 5.999], [1.375, 2.622, 7.657], [6.892, 2.341, 1.144], [9.143, 6.7, 6.228], [10.398, 9.391, 8.414], [2.263, 1.661, 3.052], [5.832, 5.457, 7.622], [1.291, 5.248, 1.154], [1.617, 9.426, 4.799], [5.406, 10.313, 4.39]]}}, "structure_relaxed_by_dft": {"cubic_cell_side_angstrom": 10.652, "positions_angstrom": {"Al": [[8.166, 10.025, 5.631], [3.305, 9.762, 1.982], [3.907, 7.042, 3.459], [4.782, 4.601, 2.339], [2.812, 0.034, 7.389], [8.491, 4.955, 9.27], [5.833, 9.532, 7.865], [0.155, 4.05, 4.349], [1.868, 2.136, 0.053], [8.166, 9.507, 2.289], [2.52, 5.344, 6.717], [4.042, 7.841, 6.41], [7.243, 7.844, 10.278], [4.578, 2.669, 6.349]], "N": [[5.671, 1.932, 5.116], [0.001, 2.537, 0.142], [4.653, 8.564, 2.637], [4.795, 6.909, 5.091], [2.537, 3.796, 0.158], [2.585, 0.742, 1.022], [0.895, 0.179, 6.812]], "O": [[5.443, 7.279, 0.24], [10.566, 7.145, 8.025], [6.253, 3.656, 2.944], [0.53, 2.66, 5.524], [7.726, 0.074, 1.043], [3.293, 10.557, 3.692], [9.045, 8.954, 6.693], [3.404, 5.754, 2.299], [3.879, 3.207, 3.292], [5.241, 4.073, 0.715], [5.197, 7.87, 7.794], [10.527, 0.635, 1.903], [6.435, 4.865, 5.436], [5.881, 6.211, 2.85], [6.551, 9.995, 6.363], [6.545, 9.385, 9.466], [2.827, 6.946, 7.253], [7.278, 8.129, 1.526], [10.135, 5.301, 9.864], [0.73, 9.719, 10.594], [3.527, 9.499, 6.146], [2.426, 9.46, 8.704], [9.037, 0.703, 9.392], [4.74, 0.268, 8.197], [0.405, 5.619, 3.15], [8.678, 2.566, 2.192], [0.577, 0.516, 4.208], [5.957, 2.712, 7.611], [3.87, 4.263, 6.645], [1.47, 5.176, 5.267], [0.109, 7.563, 5.044], [0.513, 3.103, 2.765], [1.335, 4.865, 7.971], [2.362, 7.401, 4.14], [7.416, 6.31, 9.482], [9.914, 2.733, 8.076], [9.025, 1.008, 5.723], [5.547, 1.172, 2.577], [1.6, 9.2, 2.387], [7.65, 9.921, 3.913], [1.66, 6.582, 10.056], [3.182, 1.674, 6.715], [7.549, 7.183, 4.849], [6.643, 1.15, 9.758], [4.386, 2.511, 9.551], [1.996, 1.114, 9.23], [4.33, 5.24, 9.205], [8.197, 3.327, 9.982], [3.372, 9.193, 0.258], [9.746, 8.86, 2.048], [9.332, 4.577, 5.097], [8.72, 8.96, 9.973], [8.044, 4.886, 7.537]], "Si": [[10.142, 2.202, 1.74], [6.274, 6.267, 4.607], [4.081, 3.986, 10.22], [0.031, 1.059, 5.629], [5.362, 2.453, 3.587], [0.616, 6.015, 8.928], [7.802, 10.423, 10.077], [5.746, 7.621, 1.79], [2.301, 10.304, 10.226], [9.466, 2.324, 9.566], [1.055, 6.494, 4.331], [5.471, 1.636, 8.765], [0.314, 9.751, 1.56]], "Y": [[3.607, 7.487, 9.532], [7.915, 3.206, 5.99], [1.393, 2.626, 7.651], [6.87, 2.339, 1.133], [9.126, 6.689, 6.217], [10.394, 9.38, 8.405], [2.267, 1.655, 3.067], [5.833, 5.46, 7.615], [1.229, 5.198, 1.126], [1.609, 9.405, 4.798], [5.396, 10.295, 4.392]]}}, "run_times": ["melt and quench on the learned potential PET-MAD-S 1.6 (with VASP's single points, to correct its pressure), 6 runs (98 to 101 atoms): 3,329 to 7,121 s each on 4 vCPUs (AMD EPYC, Intel Xeon).", "r²SCAN+rVV10 relaxation in VASP, 6 runs (98 to 101 atoms): 250 to 764 s each on 16 vCPUs (AMD EPYC, Intel Xeon).", "r²SCAN response to a field in VASP, 4 runs (98 to 101 atoms): 748 to 1,692 s each on 16 vCPUs (AMD EPYC, Intel Xeon).", "r²SCAN+rVV10 force constants in VASP, 4 runs (98 to 101 atoms): 542 to 1,120 s each on 16 vCPUs (AMD EPYC, Intel Xeon).", "r²SCAN+rVV10 elastic constants in VASP, 6 runs (98 to 101 atoms): 649 to 2,998 s each on 16 vCPUs (AMD EPYC).", "HSE06 levels in VASP, 4 runs (98 to 101 atoms): 140 to 505 s each on 16 vCPUs (AMD EPYC, Intel Xeon).", "r²SCAN optical spectrum in VASP, 4 runs (98 to 101 atoms): 486 to 562 s each on 16 vCPUs (AMD EPYC, Intel Xeon)."]}